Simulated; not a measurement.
{"formula": "Cs2PoCl6", "space_group": "Fm-3m", "property": "electric field gradients and quadrupole couplings", "method": {"name": "r²SCAN+rVV10", "program": "dft", "known_error": "In our tests on 74 crystals, 83 quadrupole couplings of various elements lay typically 10% from the measured ones, and within 25% four times in five, though small ones can be far off."}, "notes": ["The gradients are for atoms at rest. Vzz is the tensor's principal value of largest size. A coupling is the size of eQVzz/h, for the isotope's tabulated quadrupole moment Q (Stone, IAEA, INDC(NDS)-0833, 2021).", "Spin–orbit coupling is left out, which can move the gradients at and beside Po. In our tests it moved some heavy elements' by next to nothing, and Bi's in Bi₂Se₃ by over half.", "The remaining notes are on the crystal's structure and ground state.", "Nearly all the compounds of Po from which the hull is built are copies of like elements' compounds, so a missing competing phase is likelier than usual.", "Without spin–orbit coupling, the gap in r²SCAN+rVV10 of a compound of Pb, Bi or Po can be far wider than the real one, as it is in PbTe and Bi₂Te₃.", "With spin–orbit coupling a gap in r²SCAN+rVV10 is usually too narrow, so it needn't be nearer the real one than the gap without."], "structure": {"cell": {"a": 10.457}, "sites": [["Cs", "8c", 0.25, 0.25, 0.25], ["Po", "4a", 0, 0, 0], ["Cl", "24e", 0.2493, 0, 0]], "relaxed_in": "r²SCAN+rVV10", "starting_structure": "a calculated one, made by putting other elements into a structure from the Materials Project or the Crystallography Open Database, with its cell estimated from like compounds, by learned potentials and a fit to DFT's volumes"}, "values": {"sites": {"Cs": {"Vzz_1e21_V_per_m2": 0.0}, "Po": {"Vzz_1e21_V_per_m2": 0.0}, "Cl": {"Vzz_1e21_V_per_m2": 13.7, "asymmetry": 0.0, "Vzz_axis": "along ⟨100⟩ (towards a neighbouring Po)", "isotope": "35Cl", "quadrupole_coupling_size_MHz": 27.1, "highest_NQR_line_MHz": 13.5}}}, "ground_state": {"method": "r²SCAN+rVV10", "program": "dft", "energy_above_hull_meV_per_atom": 0, "magnetic_order": "none"}, "notes_on_the_results": {"notes": ["Among the atoms of Cl, Vzz lies along 3 different directions.", "By Löwdin's projections, Cl's p orbital along the axis of Vzz holds 1.64 electrons, and the two across it 1.88 each on average. These counts move charge from anions to cations, so they compare only between sites with like neighbours, and to about 0.03 electron. In our tests such counts followed large changes of a gradient, but not always those of about 10%."]}, "run_times": {"this_property": ["r²SCAN+rVV10 single point with electric field gradients (9 atoms, 5×5×5 k-mesh): 10 s on 4 vCPUs (Intel Xeon).", "r²SCAN+rVV10 single point (9 atoms, 5×5×5 k-mesh): 10 s on 4 vCPUs (Intel Xeon).", "Together these used 80 vCPU-seconds."]}}